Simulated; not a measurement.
{"material": "amorphous SiO₂/largely crystalline HfO₂ with an oxide layer of 50% Mg and 50% Sr, at 10.9×10¹⁴ cations/cm²", "family": "thinner and thicker dipole layers between amorphous silica and largely crystalline hafnia", "design": {"dopant": "Mg", "codopant": "Sr", "share": 50, "cations": 12}, "added_cations_1e14_per_cm2": {"Mg": 5.44, "Sr": 5.44}, "method": "Learned potentials made this structure. NEP89 quenched the two films, and PET-MAD relaxed them, and then, with every mass set to 25 u, melted the middle of the stack at 5000 K, held it at 3200 K for 4.5 ps, cooled it to 1400 K in 9 ps and then to 100 K, and relaxed it. r²SCAN at 500 eV (PAW, Γ point, dipole correction) then relaxed it for up to 12 steps, towards 0.12 eV/Å. Atoms tagged 0 stayed where the potentials put them, and those tagged 2 moved as one body. The undoped stacks' and crystalline oxides' values were calculated beforehand in the DFT code, with the same PAW files. A threshold shift is the vacuum step of a blank, which is the same stack with a layer of HfO₂, less this stack's. The blank's layer has as many cations as this one. What HSE06 adds to the blank is taken from a blank with eight. No cell was tested for whether bonds still join the silica to the hafnia.", "check_against_measurements": "At this dose the method failed its check. With La, Al and Y, mean shifts from the blank were 0.37 V off, where predicting no shift gives 0.29, though the three came out in the measured order. From the stack with no layer, which wasn't the check's zero, they were 0.20 V off. The measured values were interpolated or scaled from other doses, and the other elements and quantities are unchecked at this one. Measured with Mg alone, in other stacks: −0.2 V (Ritzenthaler et al., ICICDT 2015) and −0.5 V (Sato et al., VLSI Symposium 2008), both at unknown doses. Measured with Sr alone, in other stacks: the most negative of five caps of unknown dose (Kirsch et al., Applied Physics Letters, 2008), whose shifts were 0.25 to 0.6 V in size (Sivasubramani et al., VLSI Symposium 2007).", "limits": "There is no silicon channel, gate metal or fixed charge, and the layer was put at the interface by hand. The potentials have no explicit long-range electrostatics. PET-MAD's energies favour large dipoles more than r²SCAN's do, so it probably exaggerates differences between layers. The slab's free faces can set its gap. The melt's height is fixed by an assumed volume for each oxide, which the added thickness mostly repeats.", "note": "This is one small glass. Its step scatters from glass to glass by 0.6 to 1.2 V, depending on the layer, so only the mean of many is a prediction. A state's shares are as the DFT code divides it among the atoms, and another division would give other shares.", "zero_of_the_shifts": "The blank only adds HfO₂ to HfO₂, which should shift nothing, yet its vacuum step lies 0.41 ± 0.05 V from that of the stack with no layer, for an unknown cause. So the zero of these shifts is unsure by about that much, and those from the blank were mostly more negative than the measured ones.", "threshold_shift_of_all_cells_V": {"mean": -1.234, "standard_error": 0.091, "cells": 128, "mean_from_the_stack_with_no_layer": -0.824}, "r2SCAN": {"vacuum_step_hafnia_less_silica_eV": 0.004, "slab_gap_eV": 3.99, "highest_filled_state_shares": {"O": 0.95, "Si": 0.0, "Hf": 0.05, "Mg": 0.0, "Sr": 0.0}, "lowest_empty_state_shares": {"O": 0.68, "Si": 0.21, "Hf": 0.01, "Mg": 0.07, "Sr": 0.03}, "threshold_shift_V": -1.875, "largest_force_left_eV_per_angstrom": 0.113, "dopants": {"Mg": {"effective_coordination_number": 4.04, "oxygen_bond_angstrom": 2.016, "share_of_its_oxygens_on_Si": 0.61, "share_of_its_oxygens_on_Hf": 0.48}, "Sr": {"effective_coordination_number": 5.65, "oxygen_bond_angstrom": 2.569, "share_of_its_oxygens_on_Si": 0.42, "share_of_its_oxygens_on_Hf": 0.58}}, "Si_O_Si_bridges": 42, "oxygens_on_one_Si": 12, "O_O_bonds": 0}, "structure_from_the_learned_potentials": {"cell_angstrom": [10.5, 10.5, 29.0], "elements": "O Si Si O Si Si O O O O O O O O Si Si O Si O O Si O Si O O O O O O O O O Si Si Si Si O Si O O O O O O O O O Si Si Si O O Si O Si Si Si O O Si O Si O O O O O O O O Si O O O O Hf O Hf Hf O O Hf O O Hf O O O O O O O O O Hf O O O O Hf Hf O Hf Hf Hf O O Hf O Hf O O Hf Hf Hf O Hf O Hf Hf O Hf O O O O O O O O O O O O Hf O O Hf O O Hf Hf O O O O Mg Sr O Sr O O Mg Mg O O O O Mg O Sr Mg Sr O Sr Mg O Sr", "tags": "001111010100100111101010100001111000001110011111100001000101111000001001212112212111211222221112121212211222212222211212111111122121111222211212111111111111111111111111", "positions_angstrom": [[3.792, 8.636, 7.481], [7.759, 6.128, 5.748], [10.03, 2.202, 9.455], [6.124, 9.473, 12.048], [0.779, 8.032, 8.755], [1.343, 10.448, 10.724], [2.529, 9.743, 5.552], [3.96, 5.375, 9.705], [0.84, 8.974, 7.356], [9.707, 7.281, 9.007], [9.82, 1.981, 7.884], [0.315, 0.647, 5.864], [1.646, 6.75, 8.976], [5.934, 2.507, 5.458], [5.158, 8.145, 8.223], [6.108, 0.578, 11.772], [7.432, 3.936, 11.723], [3.111, 1.458, 8.836], [2.88, 2.968, 9.361], [5.305, 6.587, 7.84], [4.412, 1.201, 14.068], [7.894, 6.068, 7.359], [4.043, 5.79, 11.391], [7.062, 10.428, 5.412], [6.269, 3.22, 9.419], [6.581, 5.103, 5.3], [7.075, 1.338, 7.61], [5.059, 8.904, 5.175], [7.426, 7.683, 5.339], [5.423, 8.379, 9.785], [2.823, 0.536, 10.184], [6.183, 0.753, 10.163], [7.64, 3.709, 10.132], [0.003, 4.905, 5.887], [1.467, 10.311, 6.637], [2.9, 5.617, 5.681], [6.392, 8.9, 7.48], [5.436, 4.038, 5.766], [2.662, 6.387, 11.903], [5.317, 6.794, 11.759], [8.531, 2.368, 10.002], [0.161, 3.307, 5.734], [8.515, 2.015, 5.561], [4.352, 4.389, 12.133], [1.209, 10.46, 12.276], [0.942, 9.034, 10.01], [0.276, 3.583, 10.036], [8.026, 2.801, 12.821], [6.072, 1.676, 8.839], [7.073, 1.446, 5.992], [10.377, 5.223, 7.486], [4.625, 1.343, 8.19], [3.629, 8.592, 5.846], [8.467, 4.979, 9.522], [6.535, 8.962, 5.841], [9.963, 1.967, 6.264], [4.356, 5.309, 8.105], [1.698, 3.167, 12.214], [9.2, 5.596, 5.166], [0.29, 3.755, 11.774], [0.222, 0.945, 10.085], [6.22, 8.05, 11.189], [7.458, 1.272, 12.427], [1.372, 5.433, 5.213], [4.016, 4.548, 5.094], [2.956, 5.472, 7.307], [5.168, 4.098, 7.381], [2.117, 0.875, 7.711], [9.656, 2.794, 12.523], [3.246, 7.139, 5.274], [9.157, 5.873, 8.339], [7.61, 3.294, 14.248], [4.263, 7.394, 23.906], [4.8, 5.895, 19.605], [0.766, 10.208, 23.861], [5.046, 0.525, 19.493], [4.471, 8.984, 20.1], [0.765, 3.588, 22.371], [4.266, 8.84, 22.384], [0.144, 10.44, 15.073], [6.017, 5.003, 21.889], [2.88, 5.245, 19.81], [9.463, 3.588, 18.285], [2.083, 4.973, 14.597], [4.264, 3.587, 22.373], [5.818, 3.979, 17.701], [0.062, 1.152, 19.265], [6.017, 10.253, 21.899], [0.764, 4.954, 23.846], [7.763, 10.207, 23.86], [7.767, 4.954, 23.846], [2.515, 5.002, 21.89], [7.946, 3.592, 20.317], [9.464, 8.943, 17.502], [2.366, 9.063, 19.388], [7.762, 2.15, 23.902], [8.706, 1.128, 17.273], [7.762, 7.394, 23.904], [4.186, 3.551, 20.288], [6.014, 6.25, 23.476], [6.036, 5.772, 16.888], [4.263, 2.148, 23.904], [0.765, 8.841, 22.386], [1.675, 2.359, 18.84], [1.341, 6.613, 13.567], [2.516, 2.473, 22.089], [9.515, 7.727, 22.094], [7.765, 8.841, 22.385], [9.514, 10.254, 21.904], [6.043, 4.12, 19.664], [6.014, 7.727, 22.093], [2.514, 10.254, 21.902], [9.514, 6.248, 23.476], [9.513, 1.006, 23.485], [2.514, 6.249, 23.476], [0.678, 8.852, 20.281], [9.438, 4.998, 19.64], [0.765, 2.15, 23.9], [8.742, 1.938, 19.046], [6.014, 1.002, 23.483], [7.964, 8.042, 14.829], [9.01, 7.356, 16.298], [5.206, 0.043, 17.71], [5.812, 7.634, 17.642], [0.832, 3.966, 20.21], [1.789, 9.487, 17.59], [2.453, 4.212, 18.196], [9.514, 2.475, 22.09], [4.269, 10.206, 23.858], [1.27, 1.837, 17.012], [4.266, 4.953, 23.846], [2.473, 7.061, 19.052], [7.323, 5.847, 19.332], [9.944, 6.523, 18.541], [6.104, 7.526, 19.605], [9.516, 5.002, 21.888], [6.013, 2.474, 22.09], [7.763, 3.589, 22.371], [2.515, 7.728, 22.094], [3.087, 0.966, 19.355], [0.064, 0.102, 17.022], [2.515, 1.004, 23.484], [6.55, 1.866, 19.258], [0.765, 7.394, 23.905], [4.749, 1.322, 12.351], [7.836, 5.714, 16.267], [1.621, 9.632, 13.958], [7.251, 5.864, 13.73], [7.744, 7.583, 11.358], [1.713, 6.198, 16.806], [3.082, 0.358, 14.381], [4.136, 2.706, 14.553], [9.658, 7.048, 11.26], [3.946, 4.578, 14.15], [7.686, 8.598, 20.18], [0.007, 7.916, 12.759], [5.675, 0.452, 14.696], [10.437, 5.309, 12.015], [3.422, 2.756, 11.444], [5.177, 5.749, 15.149], [4.411, 9.153, 15.889], [9.512, 8.324, 19.396], [6.58, 1.973, 16.335], [10.49, 6.663, 15.281], [1.509, 2.444, 14.682], [1.846, 4.831, 9.2], [2.417, 7.93, 14.567], [8.947, 9.634, 13.4]]}, "structure_after_r2SCAN": {"cell_angstrom": [10.5, 10.5, 29.0], "elements": "O Si Si O Si Si O O O O O O O O Si Si O Si O O Si O Si O O O O O O O O O Si Si Si Si O Si O O O O O O O O O Si Si Si O O Si O Si Si Si O O Si O Si O O O O O O O O Si O O O O Hf O Hf Hf O O Hf O O Hf O O O O O O O O O Hf O O O O Hf Hf O Hf Hf Hf O O Hf O Hf O O Hf Hf Hf O Hf O Hf Hf O Hf O O O O O O O O O O O O Hf O O Hf O O Hf Hf O O O O Mg Sr O Sr O O Mg Mg O O O O Mg O Sr Mg Sr O Sr Mg O Sr", "tags": "001111010100100111101010100001111000001110011111100001000101111000001001212112212111211222221112121212211222212222211212111111122121111222211212111111111111111111111111", "positions_angstrom": [[3.792, 8.636, 7.481], [7.759, 6.128, 5.748], [10.044, 2.164, 9.441], [6.183, 9.356, 12.004], [0.804, 8.035, 8.76], [1.378, 10.45, 10.705], [2.529, 9.743, 5.552], [4.071, 5.331, 9.712], [0.84, 8.974, 7.356], [9.708, 7.268, 9.032], [9.82, 1.981, 7.884], [0.315, 0.647, 5.864], [1.663, 6.75, 8.934], [5.934, 2.507, 5.458], [5.158, 8.145, 8.223], [6.15, 0.454, 11.678], [7.466, 3.816, 11.707], [3.111, 1.485, 8.831], [2.911, 2.982, 9.393], [5.305, 6.587, 7.84], [4.379, 0.925, 13.879], [7.894, 6.068, 7.359], [3.961, 5.67, 11.377], [7.062, 10.428, 5.412], [6.267, 3.168, 9.436], [6.581, 5.103, 5.3], [7.075, 1.338, 7.61], [5.059, 8.904, 5.175], [7.426, 7.683, 5.339], [5.329, 8.341, 9.792], [2.842, 0.544, 10.164], [6.25, 0.622, 10.074], [7.657, 3.654, 10.106], [0.003, 4.905, 5.887], [1.467, 10.311, 6.637], [2.9, 5.617, 5.681], [6.392, 8.9, 7.48], [5.436, 4.038, 5.766], [2.391, 5.928, 11.559], [5.0, 6.866, 11.853], [8.536, 2.317, 9.967], [0.161, 3.307, 5.734], [8.515, 2.015, 5.561], [4.396, 4.341, 12.179], [1.28, 10.466, 12.263], [1.033, 9.042, 9.986], [0.263, 3.532, 10.025], [8.043, 2.624, 12.758], [6.073, 1.635, 8.833], [7.073, 1.446, 5.992], [10.377, 5.223, 7.486], [4.625, 1.343, 8.19], [3.629, 8.592, 5.846], [8.464, 4.962, 9.523], [6.535, 8.962, 5.841], [9.963, 1.967, 6.264], [4.356, 5.309, 8.105], [1.696, 3.061, 12.117], [9.2, 5.596, 5.166], [0.262, 3.614, 11.744], [0.218, 0.901, 10.073], [6.072, 7.928, 11.184], [7.52, 1.118, 12.294], [1.372, 5.433, 5.213], [4.016, 4.548, 5.094], [2.956, 5.472, 7.307], [5.168, 4.098, 7.381], [2.117, 0.875, 7.711], [9.678, 2.617, 12.508], [3.246, 7.139, 5.274], [9.157, 5.873, 8.339], [7.549, 3.049, 14.175], [4.23, 6.981, 23.507], [4.813, 5.404, 18.895], [0.733, 9.796, 23.462], [5.106, 0.003, 19.082], [4.482, 8.506, 19.722], [0.732, 3.176, 21.972], [4.233, 8.427, 21.985], [0.105, 10.117, 14.832], [5.985, 4.591, 21.49], [2.846, 4.821, 19.382], [9.402, 3.129, 17.937], [1.748, 4.714, 14.414], [4.232, 3.175, 21.974], [5.805, 3.455, 17.361], [0.174, 0.755, 18.958], [5.984, 9.84, 21.5], [0.732, 4.541, 23.447], [7.73, 9.795, 23.461], [7.734, 4.542, 23.447], [2.483, 4.589, 21.491], [7.946, 3.132, 19.951], [9.368, 8.558, 17.198], [2.358, 8.686, 19.073], [7.73, 1.737, 23.503], [8.747, 0.665, 17.079], [7.73, 6.982, 23.505], [4.127, 3.145, 19.885], [5.981, 5.837, 23.077], [5.792, 5.36, 16.778], [4.23, 1.735, 23.505], [0.732, 8.429, 21.987], [1.77, 1.947, 18.48], [1.044, 6.339, 13.388], [2.483, 2.061, 21.69], [9.482, 7.314, 21.695], [7.732, 8.428, 21.986], [9.481, 9.841, 21.505], [6.03, 3.592, 19.298], [5.981, 7.314, 21.694], [2.482, 9.842, 21.502], [9.481, 5.836, 23.077], [9.48, 0.594, 23.086], [2.482, 5.837, 23.077], [0.646, 8.434, 19.904], [9.391, 4.572, 19.249], [0.732, 1.737, 23.502], [8.81, 1.49, 18.834], [5.982, 0.59, 23.084], [7.506, 7.81, 14.698], [8.652, 7.012, 16.101], [5.322, -0.43, 17.298], [6.086, 7.292, 17.38], [0.829, 3.562, 19.808], [1.693, 8.961, 17.287], [2.391, 3.848, 17.771], [9.481, 2.062, 21.691], [4.236, 9.793, 23.459], [1.335, 1.368, 16.7], [4.233, 4.541, 23.447], [2.469, 6.669, 18.76], [7.315, 5.364, 19.084], [9.811, 6.117, 18.129], [6.133, 7.062, 19.334], [9.483, 4.589, 21.489], [5.98, 2.062, 21.691], [7.731, 3.176, 21.972], [2.483, 7.315, 21.695], [3.152, 0.47, 18.938], [0.071, -0.329, 16.787], [2.482, 0.592, 23.085], [6.579, 1.386, 18.946], [0.732, 6.982, 23.506], [4.764, 1.168, 12.179], [7.552, 5.321, 15.986], [1.636, 9.306, 13.767], [6.851, 5.524, 13.596], [7.508, 7.248, 11.276], [1.515, 6.13, 16.53], [3.24, -0.148, 14.173], [3.843, 2.395, 14.246], [9.418, 6.823, 11.158], [3.619, 4.315, 14.122], [7.672, 8.196, 19.818], [-0.122, 7.792, 12.5], [5.773, 0.339, 14.404], [10.277, 5.135, 11.952], [3.468, 2.651, 11.474], [4.814, 5.527, 15.111], [4.966, 8.67, 15.366], [9.487, 7.903, 19.059], [6.728, 1.607, 16.152], [10.15, 6.511, 14.985], [1.323, 1.949, 14.368], [1.916, 4.948, 9.617], [2.287, 7.543, 14.276], [8.792, 9.35, 13.361]]}, "run_times": ["melt and quench of 2 cells with the learned potential PET-MAD, 64 runs (168 atoms): 3,238 to 5,884 s each on 4 vCPUs (AMD EPYC, Intel Xeon).", "r²SCAN relaxation, 128 runs (168 atoms): 125 to 979 s each on 16 vCPUs (AMD EPYC, Intel Xeon).", "HSE06 single point, 4 runs (168 atoms): 448 to 914 s each on 16 vCPUs (AMD EPYC, Intel Xeon)."]}